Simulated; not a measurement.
{"formula": "IrPdAl2", "space_group": "P4/mmm", "property": "Mössbauer parameters", "of": {"nucleus": "193Ir"}, "method": {"name": "r²SCAN", "program": "dft", "known_error": "These runs use's own PAW data, which differ from the ground state's."}, "notes": ["Spin–orbit coupling is left out, which can move the gradients at and beside Ir. In our tests it moved some heavy elements' by next to nothing, and Bi's in Bi₂Se₃ by over half."], "structure": {"cell": {"a": 2.913, "c": 6.537}, "sites": [["Ir", "1a", 0, 0, 0], ["Pd", "1b", 0, 0, 0.5], ["Al", "2h", 0.5, 0.5, 0.2416]], "relaxed_in": "r²SCAN", "starting_structure": "a calculated one from the Alexandria database"}, "values": {"sites": {"Ir": {"isomer_shift_mm_per_s": -0.16, "quadrupole_splitting_mm_per_s": 1.46, "Vzz_1e21_V_per_m2": 9.45, "asymmetry": 0, "Vzz_axis": "along c"}}}, "ground_state": {"method": "r²SCAN", "program": "dft", "energy_above_hull_meV_per_atom": 21, "magnetic_order": "none"}, "notes_on_the_results": {"notes": ["The parameters are for atoms at rest. Velocities are for the γ ray of 73 keV. The splitting has the sign of eQVzz, for the ground level's tabulated quadrupole moment Q of +751 mb (Stone, IAEA, INDC(NDS)-0833, 2021).", "By Löwdin's projections in the DFT code, Ir's d orbitals hold 8.19 electrons, and dxy + dx²−y² − (dxz + dyz)/2 − dz² is −0.15, with z along the axis of Vzz. These counts move charge from anions to cations, so they compare only between sites with like neighbours, and to about 0.03 electron. A positive imbalance makes Vzz more positive, but uneven p orbitals, which aren't counted, often outweigh it.", "The isomer shift is against Ir metal, from the density at the nucleus by a straight line that is fitted to the measured shifts of 7 sites. So few sites make the known error itself unsure, and five of them are complex ions, which we calculated in salts of our own choice."]}, "run_times": {"this_property": ["r²SCAN single point with electric field gradients (4 atoms, 17,496 k-points): 40 s on 4 vCPUs (Intel Xeon).", "r²SCAN single point with electric field gradients on a coarser k-mesh as a check (4 atoms, 7,056 k-points): 24 s on 4 vCPUs (Intel Xeon).", "r²SCAN single point (4 atoms, 3,584 k-points): 11 s on 4 vCPUs (AMD EPYC).", "Together these used 5.0 vCPU-minutes."]}}